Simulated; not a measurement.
{"formula": "CoGeTeO6", "space_group": "P-31c", "property": "effective masses", "method": {"name": "r²SCAN+U without spin–orbit coupling or phonons, as the bare bands' conductivity masses, averaged over each edge's carriers at 300 K", "program": "The DFT code and BoltzTraP2 26.3.1"}, "notes": ["A carrier's mass is the harmonic mean over directions.", "The distance to the next band is the least at one k-point, among the states within 0.1 eV of the edge.", "The moments are held in their order, which a real crystal may have lost at 300 K. Another order, even of nearly the same energy, can halve or double a heavy mass.", "These masses can depend strongly on the U, and with the same U two codes differed by a quarter in one of our tests. Real carriers in such a crystal may hop as small polarons, which are left out.", "The remaining notes are on the crystal's structure and ground state.", "In our tests on oxides, the gap in r²SCAN with a U missed measured ones by 0.5 eV on average, and was about as often too wide as too narrow.", "r²SCAN+U can choose the wrong magnetic order, or give one to a crystal that really has none."], "caution": "Some of these results are doubtful; see the notes after them.", "values": {"electron_mass_mₑ": 0.36, "electron_masses_by_direction_mₑ": {"in the ab plane": 0.33, "along c": 0.43}, "electron_density_of_states_mass_mₑ": 0.35, "effective_density_of_conduction_states_at_300_K_per_cm3": 5.2e+18, "conduction_bottom_at": "Γ", "distance_to_the_next_conduction_band_of_its_spin_eV": 1.12, "hole_mass_mₑ": 7.8, "hole_masses_by_direction_mₑ": {"in the ab plane": 5.8, "along c": 26}, "hole_density_of_states_mass_mₑ": 13, "effective_density_of_valence_states_at_300_K_per_cm3": 1.2e+21, "valence_top_at": "M", "distance_to_the_next_valence_band_of_its_spin_eV": 0.0}, "structure": {"cell": {"a": 4.988, "c": 9.003}, "sites": [["Co", "2b", 0, 0, 0], ["Ge", "2c", "1/3", "2/3", 0.25], ["Te", "2d", "2/3", "1/3", 0.25], ["O", "12i", 0.0049, 0.3599, 0.1346]], "relaxed_in": "r²SCAN+U (U = 2.3 eV on Co)", "starting_structure": "a calculated one from the Alexandria database"}, "ground_state": {"method": "r²SCAN+U", "program": "dft", "energy_above_hull_meV_per_atom": 16, "magnetic_order": "antiferromagnetic"}, "notes_on_the_results": {"on_the_method": {"known_error": "We have no test on magnets or on bands as narrow as its holes', whose masses depend strongly on the functional and the U, and whose real carriers often hop as small polarons."}}, "run_times": {"this_property": ["r²SCAN+U single point with band energies, 6 runs (18 atoms, 256 k-points, spin-polarised): from 15 s (bands at 15 k-points) to 44 s (bands at 320 k-points) on 16 vCPUs (AMD EPYC), summing to 2.7 min.", "BoltzTraP2, band interpolation and Boltzmann transport (18 atoms, 10 bands, 404 irreducible k-points): 43 s on 4 vCPUs (AMD EPYC).", "Together these used 47 vCPU-minutes."]}}